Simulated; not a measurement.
{"material": "amorphous SiO₂/largely crystalline HfO₂ with an oxide layer of Ta, at 3.6×10¹⁴ cations/cm²", "family": "thinner and thicker dipole layers between amorphous silica and largely crystalline hafnia", "design": {"dopant": "Ta", "codopant": null, "share": 50, "cations": 4}, "added_cations_1e14_per_cm2": {"Ta": 3.63}, "method": "Learned potentials made this structure. NEP89 quenched the two films, and PET-MAD relaxed them, and then, with every mass set to 25 u, melted the middle of the stack at 5000 K, held it at 3200 K for 4.5 ps, cooled it to 1400 K in 9 ps and then to 100 K, and relaxed it. r²SCAN at 500 eV (PAW, Γ point, dipole correction) then relaxed it for up to 12 steps, towards 0.12 eV/Å. Atoms tagged 0 stayed where the potentials put them, and those tagged 2 moved as one body. The undoped stacks' and crystalline oxides' values were calculated beforehand in the DFT code, with the same PAW files. A threshold shift is the vacuum step of a blank, which is the same stack with a layer of HfO₂, less this stack's. The blank's layer has as many cations as this one. What HSE06 adds to the blank is taken from a blank with eight. No cell was tested for whether bonds still join the silica to the hafnia.", "check_against_measurements": "At this dose the method failed its check. With La, Al and Y, mean shifts from the blank were 0.165 V off, where predicting no shift gives 0.166, though the three came out in the measured order. From the stack with no layer, which wasn't the check's zero, they were 0.05 V off. The measured values were interpolated or scaled from other doses, and the other elements and quantities are unchecked at this one. Measured with Ta alone, in other stacks: about +0.1 V from a cap of unknown dose (Sato et al., VLSI Symposium 2008).", "limits": "There is no silicon channel, gate metal or fixed charge, and the layer was put at the interface by hand. The potentials have no explicit long-range electrostatics. PET-MAD's energies favour large dipoles more than r²SCAN's do, so it probably exaggerates differences between layers. The slab's free faces can set its gap. The melt's height is fixed by an assumed volume for each oxide, which the added thickness mostly repeats.", "note": "This is one small glass. Its step scatters from glass to glass by 0.6 to 1.2 V, depending on the layer, so only the mean of many is a prediction. A state's shares are as the DFT code divides it among the atoms, and another division would give other shares.", "zero_of_the_shifts": "The blank only adds HfO₂ to HfO₂, which should shift nothing, yet its vacuum step lies 0.21 ± 0.05 V from that of the stack with no layer, for an unknown cause. So the zero of these shifts is unsure by about that much, and those from the blank were mostly more negative than the measured ones.", "threshold_shift_of_all_cells_V": {"mean": -0.264, "standard_error": 0.068, "cells": 128, "mean_from_the_stack_with_no_layer": -0.051}, "r2SCAN": {"vacuum_step_hafnia_less_silica_eV": -1.55, "slab_gap_eV": 0.893, "highest_filled_state_shares": {"O": 0.94, "Si": 0.06, "Hf": 0.0, "Ta": 0.0}, "lowest_empty_state_shares": {"O": 0.49, "Si": 0.5, "Hf": 0.0, "Ta": 0.0}, "threshold_shift_V": 0.176, "largest_force_left_eV_per_angstrom": 0.1, "dopants": {"Ta": {"effective_coordination_number": 5.26, "oxygen_bond_angstrom": 1.953, "share_of_its_oxygens_on_Si": 0.45, "share_of_its_oxygens_on_Hf": 0.59}}, "Si_O_Si_bridges": 40, "oxygens_on_one_Si": 15, "O_O_bonds": 0}, "structure_from_the_learned_potentials": {"cell_angstrom": [10.5, 10.5, 28.0], "elements": "O O O O Si O Si O O O O O Si O O Si Si Si O Si Si O O O Si O Si O O Si O O O Si O O O O O Si Si O O Si O O O O O Si Si O O O O O O Si Si O Si O O O Si Si O O Si O O Si O Hf Hf O O O O O O O O O O O O Hf O O Hf Hf O O O Hf Hf O O Hf O Hf Hf O Hf Hf Hf Hf O O Hf O Hf O O O O O O O O O O Hf O O O O Hf Hf Hf Hf O O O O Hf O Hf O O Hf O O O O Ta O O O O O Ta O Ta O Ta O", "tags": "01001111001000010100011011110001001000001110110010001011111100011010110121211222221112211222122211121112112111222212111121112122211212222221211111111111111111", "positions_angstrom": [[7.958, 3.794, 7.61], [6.384, 8.325, 9.88], [5.118, 6.359, 5.31], [9.864, 5.05, 6.059], [2.876, 9.701, 9.56], [0.68, 2.842, 9.668], [3.546, 5.609, 15.587], [5.543, 2.683, 14.432], [9.252, 0.925, 7.762], [0.346, 1.408, 5.629], [4.588, 5.212, 14.42], [6.62, 9.999, 7.624], [1.799, 3.466, 8.573], [5.679, 4.941, 7.399], [5.818, 0.955, 5.451], [0.052, 7.674, 13.877], [1.825, 1.175, 6.306], [5.672, 1.134, 13.967], [1.164, 7.209, 6.517], [4.845, 2.131, 6.002], [5.746, 4.946, 5.766], [6.226, 3.652, 9.658], [5.521, 4.098, 12.29], [1.703, 10.051, 6.312], [0.892, 1.444, 10.431], [6.781, 5.804, 10.981], [7.086, 7.388, 11.043], [7.017, 8.141, 12.443], [5.318, 7.782, 7.64], [0.31, 5.913, 7.091], [3.46, 8.271, 5.965], [0.646, 1.738, 12.02], [8.858, 8.914, 8.791], [5.643, 9.071, 8.573], [2.866, 8.686, 10.848], [2.117, 8.838, 8.39], [7.311, 4.863, 5.302], [4.976, 3.59, 5.25], [1.847, 2.175, 7.594], [2.095, 8.552, 6.792], [9.213, 7.492, 9.22], [8.671, 0.769, 12.676], [6.143, 1.055, 12.371], [9.296, 1.217, 6.132], [3.4, 7.23, 15.771], [3.17, 3.789, 9.259], [4.357, 10.012, 8.891], [9.771, 6.56, 8.116], [9.628, 9.072, 13.706], [6.4, 3.652, 8.083], [5.002, 7.804, 6.04], [8.697, 2.614, 5.556], [10.28, 0.27, 10.049], [8.28, 0.032, 5.583], [7.759, 0.681, 10.137], [0.406, 0.888, 15.007], [3.429, 8.44, 13.432], [8.958, 0.129, 9.143], [6.6, 4.175, 11.111], [1.083, 7.512, 12.607], [6.719, 10.214, 5.987], [3.318, 1.574, 5.728], [5.481, 2.404, 7.512], [7.746, 3.043, 11.534], [7.588, 1.409, 11.643], [8.514, 4.124, 6.114], [2.258, 0.613, 10.041], [6.064, 8.851, 5.362], [5.709, 4.2, 13.885], [4.333, 0.294, 14.375], [1.253, 4.799, 7.824], [2.267, 8.614, 12.354], [6.307, 2.474, 20.926], [8.852, 9.523, 18.648], [7.772, 2.472, 22.319], [9.652, 6.639, 16.965], [2.391, 4.109, 18.756], [1.054, 5.975, 20.93], [1.054, 9.479, 20.926], [1.056, 2.478, 20.936], [9.03, 9.488, 20.729], [3.818, 7.728, 22.685], [7.447, 9.603, 17.098], [10.199, 0.701, 19.062], [1.513, 9.977, 12.757], [6.624, 4.22, 22.748], [3.781, 9.489, 20.73], [0.934, 0.75, 17.186], [4.922, 2.422, 17.205], [3.816, 4.226, 22.696], [5.194, 7.723, 21.22], [7.776, 5.972, 22.318], [2.435, 9.623, 16.531], [1.379, 7.727, 22.738], [9.032, 2.476, 20.737], [5.188, 0.725, 21.218], [6.11, 4.091, 17.591], [5.655, 8.397, 15.062], [2.303, 7.936, 18.604], [10.438, 0.728, 21.221], [4.966, 0.669, 19.072], [6.365, 7.901, 17.152], [3.581, 9.498, 18.567], [6.629, 7.723, 22.744], [3.307, 5.958, 18.678], [6.295, 0.816, 17.446], [7.776, 9.476, 22.315], [3.463, 2.4, 18.589], [7.673, 0.776, 18.915], [10.205, 2.346, 17.177], [2.526, 5.975, 22.315], [6.303, 9.474, 20.93], [2.525, 2.476, 22.324], [9.064, 4.227, 22.692], [7.399, 2.536, 17.106], [1.372, 0.725, 22.747], [10.286, 9.473, 17.178], [4.408, 5.358, 17.0], [2.371, 0.612, 18.733], [6.836, 0.382, 14.837], [9.063, 0.724, 22.694], [10.198, 7.73, 19.076], [4.892, 4.232, 19.162], [8.736, 5.977, 18.674], [6.621, 0.725, 22.744], [4.919, 9.594, 17.022], [3.814, 0.728, 22.692], [1.376, 4.229, 22.75], [10.441, 7.728, 21.216], [8.851, 2.526, 18.624], [7.449, 9.023, 14.187], [10.44, 4.224, 21.224], [7.636, 7.739, 18.753], [9.031, 5.978, 20.732], [9.068, 7.729, 22.686], [3.784, 5.973, 20.732], [2.525, 9.48, 22.314], [3.781, 2.48, 20.738], [5.188, 4.221, 21.223], [10.136, 4.319, 18.927], [6.305, 5.971, 20.933], [1.005, 4.024, 17.034], [4.89, 7.62, 18.806], [8.755, 7.154, 10.664], [2.196, 2.351, 16.935], [1.536, 5.99, 17.556], [8.565, 5.716, 15.339], [9.536, 6.418, 13.848], [9.764, 4.442, 15.845], [7.904, 7.635, 15.473], [2.226, 4.726, 15.513], [7.602, 4.248, 18.964], [0.78, 7.74, 17.246], [7.161, 4.772, 14.398], [0.013, 0.46, 13.307], [7.17, 5.807, 16.977], [3.842, 9.07, 15.196], [0.814, 7.76, 15.292]]}, "structure_after_r2SCAN": {"cell_angstrom": [10.5, 10.5, 28.0], "elements": "O O O O Si O Si O O O O O Si O O Si Si Si O Si Si O O O Si O Si O O Si O O O Si O O O O O Si Si O O Si O O O O O Si Si O O O O O O Si Si O Si O O O Si Si O O Si O O Si O Hf Hf O O O O O O O O O O O O Hf O O Hf Hf O O O Hf Hf O O Hf O Hf Hf O Hf Hf Hf Hf O O Hf O Hf O O O O O O O O O O Hf O O O O Hf Hf Hf Hf O O O O Hf O Hf O O Hf O O O O Ta O O O O O Ta O Ta O Ta O", "tags": "01001111001000010100011011110001001000001110110010001011111100011010110121211222221112211222122211121112112111222212111121112122211212222221211111111111111111", "positions_angstrom": [[7.958, 3.794, 7.61], [6.36, 8.282, 9.867], [5.118, 6.359, 5.31], [9.864, 5.05, 6.059], [2.891, 9.688, 9.54], [0.624, 2.798, 9.625], [3.544, 5.376, 15.36], [5.325, 2.512, 14.281], [9.252, 0.925, 7.762], [0.346, 1.408, 5.629], [4.589, 5.128, 14.168], [6.62, 9.999, 7.624], [1.799, 3.466, 8.573], [5.679, 4.941, 7.399], [5.818, 0.955, 5.451], [0.013, 7.43, 13.601], [1.825, 1.175, 6.306], [5.546, 0.969, 13.834], [1.164, 7.209, 6.517], [4.845, 2.131, 6.002], [5.746, 4.946, 5.766], [6.3, 3.617, 9.642], [5.41, 3.881, 12.119], [1.703, 10.051, 6.312], [0.904, 1.423, 10.387], [6.759, 5.744, 11.091], [7.057, 7.336, 11.025], [7.026, 8.152, 12.389], [5.318, 7.782, 7.64], [0.31, 5.913, 7.091], [3.46, 8.271, 5.965], [0.675, 1.637, 11.996], [8.858, 8.914, 8.791], [5.643, 9.071, 8.573], [2.935, 8.609, 10.757], [2.117, 8.838, 8.39], [7.311, 4.863, 5.302], [4.976, 3.59, 5.25], [1.847, 2.175, 7.594], [2.095, 8.552, 6.792], [9.208, 7.487, 9.211], [8.641, 0.626, 12.654], [6.126, 0.912, 12.292], [9.296, 1.217, 6.132], [3.386, 6.979, 15.672], [3.132, 3.76, 9.289], [4.357, 10.012, 8.891], [9.771, 6.56, 8.116], [9.616, 8.846, 13.528], [6.4, 3.652, 8.083], [5.002, 7.804, 6.04], [8.697, 2.614, 5.556], [10.294, 0.22, 10.039], [8.28, 0.032, 5.583], [7.762, 0.641, 10.112], [0.411, 0.628, 14.862], [3.372, 8.083, 13.279], [8.969, 0.112, 9.13], [6.616, 4.102, 11.102], [1.016, 7.336, 12.307], [6.719, 10.214, 5.987], [3.318, 1.574, 5.728], [5.481, 2.404, 7.512], [7.741, 2.957, 11.571], [7.578, 1.32, 11.625], [8.514, 4.124, 6.114], [2.266, 0.582, 10.033], [6.064, 8.851, 5.362], [5.615, 3.996, 13.698], [4.246, 0.04, 14.136], [1.253, 4.799, 7.824], [2.246, 8.405, 12.191], [6.361, 2.147, 20.626], [8.892, 9.198, 18.334], [7.826, 2.144, 22.019], [9.673, 6.342, 16.648], [2.441, 3.798, 18.474], [1.108, 5.647, 20.629], [1.108, 9.152, 20.626], [1.111, 2.15, 20.636], [9.084, 9.16, 20.428], [3.872, 7.401, 22.385], [7.529, 9.269, 16.688], [10.244, 0.374, 18.779], [1.523, 9.772, 12.646], [6.678, 3.892, 22.448], [3.835, 9.161, 20.429], [0.983, 0.448, 16.972], [4.976, 2.096, 16.922], [3.87, 3.899, 22.396], [5.248, 7.395, 20.919], [7.831, 5.644, 22.018], [2.471, 9.37, 16.3], [1.433, 7.4, 22.438], [9.086, 2.148, 20.436], [5.242, 0.397, 20.918], [6.162, 3.772, 17.301], [5.664, 8.17, 14.818], [2.334, 7.637, 18.33], [10.492, 0.4, 20.921], [5.02, 0.355, 18.783], [6.397, 7.56, 16.874], [3.617, 9.203, 18.31], [6.684, 7.395, 22.444], [3.336, 5.668, 18.398], [6.343, 0.5, 17.101], [7.831, 9.149, 22.015], [3.524, 2.097, 18.303], [7.731, 0.422, 18.568], [10.256, 2.053, 16.932], [2.58, 5.647, 22.015], [6.358, 9.146, 20.629], [2.579, 2.148, 22.023], [9.118, 3.899, 22.392], [7.453, 2.236, 16.826], [1.427, 0.397, 22.447], [10.346, 9.153, 16.906], [4.44, 5.036, 16.731], [2.42, 0.322, 18.507], [6.681, 0.276, 14.805], [9.118, 0.396, 22.393], [10.237, 7.393, 18.774], [4.947, 3.894, 18.866], [8.788, 5.656, 18.375], [6.675, 0.397, 22.444], [4.96, 9.276, 16.786], [3.869, 0.4, 22.392], [1.43, 3.901, 22.45], [10.496, 7.4, 20.916], [8.877, 2.212, 18.335], [7.492, 8.908, 14.151], [10.494, 3.897, 20.924], [7.675, 7.45, 18.449], [9.085, 5.65, 20.432], [9.123, 7.401, 22.385], [3.838, 5.645, 20.432], [2.58, 9.152, 22.013], [3.836, 2.152, 20.437], [5.243, 3.894, 20.923], [10.177, 4.023, 18.625], [6.359, 5.643, 20.633], [1.05, 3.714, 16.752], [4.932, 7.29, 18.544], [8.7, 7.11, 10.624], [2.246, 2.037, 16.665], [1.546, 5.67, 17.314], [8.576, 5.411, 15.043], [9.528, 6.146, 13.559], [9.784, 4.142, 15.556], [7.874, 7.296, 15.187], [2.26, 4.445, 15.251], [7.644, 3.934, 18.685], [0.828, 7.416, 16.947], [7.115, 4.45, 14.188], [0.022, 0.274, 13.158], [7.21, 5.498, 16.722], [3.853, 8.803, 14.971], [0.837, 7.456, 14.993]]}, "run_times": ["melt and quench of 2 cells with the learned potential PET-MAD, 64 runs (158 atoms): 1,997 to 5,531 s each on 4 vCPUs (AMD EPYC, Intel Xeon).", "r²SCAN relaxation, 128 runs (158 atoms): 118 to 1,079 s each on 16 vCPUs (AMD EPYC, Intel Xeon).", "HSE06 single point, 4 runs (158 atoms): 459 to 984 s each on 16 vCPUs (AMD EPYC, Intel Xeon)."]}